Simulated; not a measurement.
{"formula": "ScHf5P6", "space_group": "C2/m", "property": "electric field gradients and quadrupole couplings", "method": {"name": "r²SCAN", "program": "dft", "known_error": "In our tests on 74 crystals, 83 quadrupole couplings of various elements lay typically 10% from the measured ones, and within 25% four times in five, though small ones can be far off."}, "notes": ["The gradients are for atoms at rest. Vzz is the tensor's principal value of largest size. A coupling is the size of eQVzz/h, for the isotope's tabulated quadrupole moment Q (Stone, IAEA, INDC(NDS)-0833, 2021). A site's number counts its element's sites in the structure's order.", "Spin–orbit coupling is left out, which can move the gradients at and beside Hf. In our tests it moved some heavy elements' by next to nothing, and Bi's in Bi₂Se₃ by over half."], "caution": "Some of these results are doubtful; see the notes after them.", "structure": {"cell": {"a": 6.408, "b": 11.101, "c": 6.418, "beta": 109.46}, "sites": [["Sc", "2a", 0, 0, 0], ["Hf", "2d", 0, 0.5, 0.5], ["Hf", "4g", 0, 0.3336, 0], ["Hf", "4h", 0, 0.1645, 0.5], ["P", "4i", 0.2511, 0, 0.7513], ["P", "8j", 0.2491, 0.3328, 0.7486]], "relaxed_in": "r²SCAN", "starting_structure": "a calculated one from the Alexandria database"}, "values": {"sites": {"Sc": {"Vzz_1e21_V_per_m2": -0.14, "asymmetry": 0.14, "Vzz_axis": "towards a neighbouring P", "isotope": "45Sc", "quadrupole_coupling_size_MHz": 0.752, "highest_NQR_line_MHz": 0.161}, "Hf1": {"Vzz_1e21_V_per_m2": 2.55, "asymmetry": 0.78, "isotope": "177Hf", "quadrupole_coupling_size_MHz": 208, "highest_NQR_line_MHz": 41.7}, "Hf2": {"Vzz_1e21_V_per_m2": 1.45, "asymmetry": 0.15, "isotope": "177Hf", "quadrupole_coupling_size_MHz": 118, "highest_NQR_line_MHz": 25.3}, "Hf3": {"Vzz_1e21_V_per_m2": 1.67, "asymmetry": 0.18, "isotope": "177Hf", "quadrupole_coupling_size_MHz": 136, "highest_NQR_line_MHz": 29.1}, "P1": {"Vzz_1e21_V_per_m2": -0.06, "asymmetry": 0.6}, "P2": {"Vzz_1e21_V_per_m2": -0.08, "asymmetry": 0.7}}}, "ground_state": {"method": "r²SCAN", "program": "dft", "energy_above_hull_meV_per_atom": 47, "magnetic_order": "none"}, "notes_on_the_results": {"notes": ["At Sc, a coarser mesh of k-points changes the gradient by 10%.", "At Hf1, Hf2, Hf3, P1 and P2, a coarser mesh of k-points may change the gradient by up to a quarter, or by 0.04 × 10²¹ V/m² where it is small."]}, "run_times": {"this_property": ["r²SCAN single point with electric field gradients, 2 runs (12 atoms): 17 s (8×8×8 k-mesh) and 30 s (10×10×10 k-mesh) on 16 vCPUs (AMD EPYC)."]}}